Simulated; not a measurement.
{"pair": "S–Au", "atomic_numbers": [16, 79], "series": ["Short-range repulsion between S and another atom", "Short-range repulsion between Au and another atom"], "about": "The energy of two neutral atoms as they're pushed together, over that of the separate atoms in the same method. It sets how an ion scatters and slows in plasma etching, sputtering and implantation. Each value is that of the lowest electronic state found with the nuclei at rest. A real collision can be too fast to stay in that state, and can eject electrons, and in a solid the neighbours change the last few eV.", "method": "All-electron calculations in PySCF, spin-unrestricted, with scalar relativity (spin-free X2C), Gaussian nuclei, density fitting and no spin–orbit coupling. The basis is Dyall's uncontracted all-electron triple-zeta one, to which we added even-tempered diffuse functions, and d and f functions in its gaps. It has no counterpoise correction. Of the functionals, r²SCAN is the main one, and only ωB97M-V has a term for dispersion.", "search": "At each distance r²SCAN searched the spins and the numbers of filled σ, π, δ and φ orbitals, in the like double-zeta basis, with real orbitals and the symmetry C2v. It moved one electron at a time, tried the neighbouring distances' configurations and orbitals, and tried opposite spins on the two atoms. The other methods ranked up to twelve of its configurations within 2 eV of its lowest, in that basis. Its own lowest few and each of theirs were then run in the triple-zeta basis, where each method gives its lowest. They all start from r²SCAN's orbitals, so they can miss a state that it puts higher or lacks, as where Hartree–Fock would part the two spins further, or slide into another of the same symmetry. No solution's stability was tested, so one may be a saddle point, and too high. For each free atom, up to eight within 2 eV were run in every method. A d-block atom was also run from every high-spin filling of its s and d orbitals, and of their hybrids. Under about 100 eV, Hartree–Fock then made a like search of its own for the pair, and gives the lower of its two results. MP2 and CCSD(T) weren't run on that search's states.", "correlated_methods": "CCSD(T) is unrestricted MP2 in the triple-zeta basis, plus the difference between CCSD(T) and MP2 in the double-zeta one, without its highest empty orbitals. For the pair it's the lowest over the configurations that are lowest in r²SCAN, ωB97M-V or MP2. A run with an amplitude over 0.6 has broken down, and isn't counted, for the pair or for an atom. CCSD(T) also needs the same Hartree–Fock determinant in both bases. So under 100 eV it isn't given where a jump in the difference between their MP2 correlation energies suggests otherwise, as at about 0.2% of points. MP2 and CCSD(T) correlate the outer 17 of the 95 electrons, and are given only at distances where a gap still lies between those and the rest. In MP2 tests of four heavy pairs that freeze shallow shells, that raised the repulsion by up to 4% at 20 to 110 eV, and by up to 16% at a few eV.", "formulas": "ZBL, Kr–C and Molière aren't calculations of this pair. They're the general screened Coulomb formulas that simulators of sputtering and implantation use, with the last two on Firsov's screening length, as in SDTrimSP's manual (Mutzke et al., report IPP 2019-02).", "numerical_checks": "A sample of 89 pairs was searched again, about twice as widely. Atoms with open d shells are the hardest to search, and there is one such atom in 39 of those pairs, and two in 14. Of the sample's 1845 distances, the second search was over 0.05 eV lower at 5 (at worst by 0.08 eV, for Mg–La at 2.2 Å, or 4% of its energy of 2.11 eV), and the first at 4 (at worst by 0.12 eV, for Br–Zr at 2 Å, or 7.1% of its energy of -1.67 eV). At 24 test geometries of 12 pairs, a much finer grid, exact integrals on the same density, and dropping fewer nearly dependent functions each moved r²SCAN's repulsion by at most 0.004 eV, and at most 0.7%.", "lab_check": "This sort of pair hasn't been checked against measurements, which we have only for pairs of noble gases. Pairs of noble gases missed our check against 26 curves of 14 pairs, which were fitted to the scattering of fast beams between 1954 and 1974, and mostly come from one review (Leonas, Sov. Phys. Usp. 15, 266 (1973)). At the middles of those curves, from 0.4 to 78 eV, r²SCAN's closest approach is off by a mean 5.4% (the mark was 5%, the signed mean is +3.7% and the worst 13%), CCSD(T)'s by 5.4% and the ZBL formula's by 9.7%. In its changes between pairs, of a mean 0.61 Å, r²SCAN is off by 21% (the mark was a third), with the right sign in 219 of the 222 over 0.1 Å.", "free_atoms_in_r²SCAN": {"S": {"spin": 2, "highest_filled_level_eV": -6.39}, "Au": {"spin": 1, "highest_filled_level_eV": -6.33}}, "energies_eV": [{"distance_Å": 0.3, "r²SCAN": 7416.4, "LDA": 7400.1, "PBE0": 7413.1, "ωB97M-V": 7416.3, "Hartree–Fock": 7422.8, "ZBL": 7998.5, "Kr–C": 7433.9, "Molière": 7875.0}, {"distance_Å": 0.35, "r²SCAN": 4986.7, "LDA": 4972.5, "PBE0": 4984.0, "ωB97M-V": 4987.0, "Hartree–Fock": 4993.0, "ZBL": 5376.3, "Kr–C": 4979.9, "Molière": 5516.6}, {"distance_Å": 0.4, "r²SCAN": 3463.3, "LDA": 3451.0, "PBE0": 3461.2, "ωB97M-V": 3463.7, "Hartree–Fock": 3469.2, "ZBL": 3739.2, "Kr–C": 3444.3, "Molière": 3985.7}, {"distance_Å": 0.45, "r²SCAN": 2453.8, "LDA": 2443.5, "PBE0": 2452.2, "ωB97M-V": 2454.2, "Hartree–Fock": 2458.5, "MP2": 2456.3, "CCSD(T)": 2456.9, "ZBL": 2672.7, "Kr–C": 2444.4, "Molière": 2943.7}, {"distance_Å": 0.5, "r²SCAN": 1775.5, "LDA": 1766.8, "PBE0": 1774.4, "ωB97M-V": 1775.9, "Hartree–Fock": 1779.5, "MP2": 1777.5, "CCSD(T)": 1778.0, "ZBL": 1953.5, "Kr–C": 1772.3, "Molière": 2209.6}, {"distance_Å": 0.6, "r²SCAN": 992.3, "LDA": 985.6, "PBE0": 991.9, "ωB97M-V": 992.9, "Hartree–Fock": 996.6, "MP2": 994.3, "CCSD(T)": 994.8, "ZBL": 1099.4, "Kr–C": 980.8, "Molière": 1288.3}, {"distance_Å": 0.7, "r²SCAN": 589.9, "LDA": 584.6, "PBE0": 589.8, "ωB97M-V": 590.6, "Hartree–Fock": 594.4, "MP2": 591.8, "CCSD(T)": 592.5, "ZBL": 652.1, "Kr–C": 572.2, "Molière": 775.2}, {"distance_Å": 0.8, "r²SCAN": 356.9, "LDA": 352.6, "PBE0": 357.0, "ωB97M-V": 357.6, "Hartree–Fock": 361.3, "MP2": 358.3, "CCSD(T)": 359.1, "ZBL": 402.1, "Kr–C": 347.0, "Molière": 476.7}, {"distance_Å": 0.9, "r²SCAN": 217.0, "LDA": 213.6, "PBE0": 217.2, "ωB97M-V": 217.5, "Hartree–Fock": 220.7, "MP2": 217.7, "CCSD(T)": 218.4, "ZBL": 255.6, "Kr–C": 216.6, "Molière": 298.0}, {"distance_Å": 1.0, "r²SCAN": 133.0, "LDA": 130.2, "PBE0": 133.3, "ωB97M-V": 133.6, "Hartree–Fock": 136.6, "MP2": 133.2, "CCSD(T)": 134.0, "ZBL": 166.6, "Kr–C": 138.1, "Molière": 188.6}, {"distance_Å": 1.1, "r²SCAN": 82.16, "LDA": 79.79, "PBE0": 82.48, "ωB97M-V": 82.79, "Hartree–Fock": 85.58, "MP2": 81.97, "CCSD(T)": 82.89, "ZBL": 110.9, "Kr–C": 89.5, "Molière": 120.6}, {"distance_Å": 1.2, "r²SCAN": 50.87, "LDA": 48.82, "PBE0": 51.24, "ωB97M-V": 51.51, "Hartree–Fock": 54.29, "MP2": 50.57, "CCSD(T)": 51.52, "ZBL": 75.32, "Kr–C": 58.73, "Molière": 77.72}, {"distance_Å": 1.3, "r²SCAN": 31.08, "LDA": 29.27, "PBE0": 31.48, "ωB97M-V": 31.73, "Hartree–Fock": 34.52, "MP2": 30.79, "CCSD(T)": 31.72, "ZBL": 52.04, "Kr–C": 38.91, "Molière": 50.46}, {"distance_Å": 1.4, "r²SCAN": 18.31, "LDA": 16.7, "PBE0": 18.73, "ωB97M-V": 18.96, "Hartree–Fock": 21.73, "MP2": 18.1, "CCSD(T)": 18.97, "ZBL": 36.52, "Kr–C": 25.99, "Molière": 32.95}, {"distance_Å": 1.5, "r²SCAN": 9.999, "LDA": 8.569, "PBE0": 10.44, "ωB97M-V": 10.66, "Hartree–Fock": 13.35, "MP2": 9.911, "CCSD(T)": 10.68, "ZBL": 26.01, "Kr–C": 17.46, "Molière": 21.63}, {"distance_Å": 1.6, "r²SCAN": 4.636, "LDA": 3.36, "PBE0": 5.082, "ωB97M-V": 5.29, "Hartree–Fock": 7.861, "MP2": 4.667, "CCSD(T)": 5.321, "ZBL": 18.78, "Kr–C": 11.8, "Molière": 14.26}, {"distance_Å": 1.8, "r²SCAN": -0.837, "LDA": -1.876, "PBE0": -0.411, "ωB97M-V": -0.242, "Hartree–Fock": 2.015, "MP2": -0.586, "CCSD(T)": -0.188, "ZBL": 10.13, "Kr–C": 5.452, "Molière": 6.27}, {"distance_Å": 2.0, "r²SCAN": -2.664, "LDA": -3.538, "PBE0": -2.288, "ωB97M-V": -2.172, "Hartree–Fock": -0.268, "MP2": -2.267, "CCSD(T)": -2.094, "ZBL": 5.688, "Kr–C": 2.554, "Molière": 2.791}], "closest_approach": {"about": "The turning point of a head-on collision with that energy in the centre-of-mass frame, by interpolating each method's energies.", "values": [{"energy_eV": 1, "distance_Å": {"r²SCAN": 1.707, "LDA": 1.666, "PBE0": 1.725, "ωB97M-V": 1.733, "Hartree–Fock": 1.857, "MP2": 1.713, "CCSD(T)": 1.735, "ZBL": 2.667, "Kr–C": 2.251, "Molière": 2.257}, "formulas'_errors_in_%_of_r²SCAN's_distance": {"ZBL": 56.3, "Kr–C": 31.9, "Molière": 32.2}, "of_the_methods_but_Hartree–Fock": {"spread_in_%_of_r²SCAN's_distance": 4.0, "against_ZBL": "all stop the atoms closer together"}}, {"energy_eV": 3, "distance_Å": {"r²SCAN": 1.642, "LDA": 1.609, "PBE0": 1.655, "ωB97M-V": 1.661, "Hartree–Fock": 1.754, "MP2": 1.644, "CCSD(T)": 1.662, "ZBL": 2.235, "Kr–C": 1.957, "Molière": 1.982}, "formulas'_errors_in_%_of_r²SCAN's_distance": {"ZBL": 36.1, "Kr–C": 19.2, "Molière": 20.7}, "of_the_methods_but_Hartree–Fock": {"spread_in_%_of_r²SCAN's_distance": 3.2, "against_ZBL": "all stop the atoms closer together"}}, {"energy_eV": 10, "distance_Å": {"r²SCAN": 1.5, "LDA": 1.479, "PBE0": 1.507, "ωB97M-V": 1.51, "Hartree–Fock": 1.556, "MP2": 1.499, "CCSD(T)": 1.51, "ZBL": 1.804, "Kr–C": 1.642, "Molière": 1.686}, "formulas'_errors_in_%_of_r²SCAN's_distance": {"ZBL": 20.3, "Kr–C": 9.5, "Molière": 12.4}, "of_the_methods_but_Hartree–Fock": {"spread_in_%_of_r²SCAN's_distance": 2.1, "against_ZBL": "all stop the atoms closer together"}}, {"energy_eV": 30, "distance_Å": {"r²SCAN": 1.307, "LDA": 1.295, "PBE0": 1.31, "ωB97M-V": 1.311, "Hartree–Fock": 1.331, "MP2": 1.305, "CCSD(T)": 1.311, "ZBL": 1.457, "Kr–C": 1.364, "Molière": 1.422}, "formulas'_errors_in_%_of_r²SCAN's_distance": {"ZBL": 11.5, "Kr–C": 4.4, "Molière": 8.8}, "of_the_methods_but_Hartree–Fock": {"spread_in_%_of_r²SCAN's_distance": 1.2, "against_ZBL": "all stop the atoms closer together"}}, {"energy_eV": 100, "distance_Å": {"r²SCAN": 1.059, "LDA": 1.054, "PBE0": 1.06, "ωB97M-V": 1.06, "Hartree–Fock": 1.066, "MP2": 1.059, "CCSD(T)": 1.061, "ZBL": 1.126, "Kr–C": 1.074, "Molière": 1.142}, "formulas'_errors_in_%_of_r²SCAN's_distance": {"ZBL": 6.4, "Kr–C": 1.4, "Molière": 7.9}, "of_the_methods_but_Hartree–Fock": {"spread_in_%_of_r²SCAN's_distance": 0.7, "against_ZBL": "all stop the atoms closer together"}}, {"energy_eV": 300, "distance_Å": {"r²SCAN": 0.835, "LDA": 0.832, "PBE0": 0.835, "ωB97M-V": 0.835, "Hartree–Fock": 0.838, "MP2": 0.836, "CCSD(T)": 0.836, "ZBL": 0.864, "Kr–C": 0.83, "Molière": 0.899}, "formulas'_errors_in_%_of_r²SCAN's_distance": {"ZBL": 3.5, "Kr–C": -0.5, "Molière": 7.6}, "of_the_methods_but_Hartree–Fock": {"spread_in_%_of_r²SCAN's_distance": 0.5, "against_ZBL": "all stop the atoms closer together"}}, {"energy_eV": 1000, "distance_Å": {"r²SCAN": 0.599, "LDA": 0.597, "PBE0": 0.599, "ωB97M-V": 0.599, "Hartree–Fock": 0.599, "MP2": 0.599, "CCSD(T)": 0.599, "ZBL": 0.618, "Kr–C": 0.597, "Molière": 0.649}, "formulas'_errors_in_%_of_r²SCAN's_distance": {"ZBL": 3.2, "Kr–C": -0.3, "Molière": 8.5}, "of_the_methods_but_Hartree–Fock": {"spread_in_%_of_r²SCAN's_distance": 0.3, "against_ZBL": "all stop the atoms closer together"}}, {"energy_eV": 3000, "distance_Å": {"r²SCAN": 0.4205, "LDA": 0.4199, "PBE0": 0.4204, "ωB97M-V": 0.4205, "Hartree–Fock": 0.4207, "ZBL": 0.4324, "Kr–C": 0.4197, "Molière": 0.4468}, "formulas'_errors_in_%_of_r²SCAN's_distance": {"ZBL": 2.8, "Kr–C": -0.2, "Molière": 6.3}, "of_the_methods_but_Hartree–Fock": {"spread_in_%_of_r²SCAN's_distance": 0.1, "against_ZBL": "all stop the atoms closer together"}}]}, "momentum_transfer_cross_section": {"about": "The classical scattering integral of 1 − cos θ over the impact area, at that energy in the centre-of-mass frame, by our own quadrature. A calculated curve counts only where it's positive, so the pair's attraction is left out. The nuclear stopping is the energy that the moving atom loses to one at rest, integrated over the impact area, and so is that area times half its loss in a head-on collision. It's for the elements' mean masses, and leaves out electronic stopping.", "values": [{"energy_eV": 100, "area_Å²": {"r²SCAN": 4.07, "LDA": 4.02, "PBE0": 4.07, "ωB97M-V": 4.08, "Hartree–Fock": 4.13, "MP2": 4.06, "CCSD(T)": 4.08, "ZBL": 4.66, "Kr–C": 4.2, "Molière": 4.69}, "formulas'_errors_in_%_of_r²SCAN's_area": {"ZBL": 14.5, "Kr–C": 3.3, "Molière": 15.2}, "nuclear_stopping": {"S on Au": {"energy_in_the_laboratory_eV": 116, "eV_Å²": {"r²SCAN": 114.0, "ZBL": 130.0}}, "Au on S": {"energy_in_the_laboratory_eV": 714, "eV_Å²": {"r²SCAN": 699.0, "ZBL": 801.0}}}}, {"energy_eV": 300, "area_Å²": {"r²SCAN": 2.6, "LDA": 2.58, "PBE0": 2.6, "ωB97M-V": 2.6, "Hartree–Fock": 2.61, "MP2": 2.6, "CCSD(T)": 2.6, "ZBL": 2.81, "Kr–C": 2.59, "Molière": 3.0}, "formulas'_errors_in_%_of_r²SCAN's_area": {"ZBL": 8.1, "Kr–C": -0.3, "Molière": 15.3}, "nuclear_stopping": {"S on Au": {"energy_in_the_laboratory_eV": 349, "eV_Å²": {"r²SCAN": 218.0, "ZBL": 236.0}}, "Au on S": {"energy_in_the_laboratory_eV": 2143, "eV_Å²": {"r²SCAN": 1340.0, "ZBL": 1450.0}}}}, {"energy_eV": 1000, "area_Å²": {"r²SCAN": 1.42, "LDA": 1.41, "PBE0": 1.42, "ωB97M-V": 1.42, "Hartree–Fock": 1.42, "MP2": 1.42, "CCSD(T)": 1.42, "ZBL": 1.49, "Kr–C": 1.39, "Molière": 1.65}, "formulas'_errors_in_%_of_r²SCAN's_area": {"ZBL": 5.4, "Kr–C": -1.8, "Molière": 16.4}, "nuclear_stopping": {"S on Au": {"energy_in_the_laboratory_eV": 1163, "eV_Å²": {"r²SCAN": 396.0, "ZBL": 418.0}}, "Au on S": {"energy_in_the_laboratory_eV": 7144, "eV_Å²": {"r²SCAN": 2440.0, "ZBL": 2570.0}}}}, {"energy_eV": 3000, "area_Å²": {"r²SCAN": 0.722, "LDA": 0.72, "PBE0": 0.722, "ωB97M-V": 0.722, "Hartree–Fock": 0.723, "ZBL": 0.765, "Kr–C": 0.718, "Molière": 0.837}, "formulas'_errors_in_%_of_r²SCAN's_area": {"ZBL": 5.9, "Kr–C": -0.6, "Molière": 15.9}, "nuclear_stopping": {"S on Au": {"energy_in_the_laboratory_eV": 3488, "eV_Å²": {"r²SCAN": 607.0, "ZBL": 642.0}}, "Au on S": {"energy_in_the_laboratory_eV": 21431, "eV_Å²": {"r²SCAN": 3730.0, "ZBL": 3950.0}}}}]}, "electronic_states": {"about": "In r²SCAN. The screening is the energy as a share of the bare nuclei's repulsion. The spin is the excess of electrons with one spin over those with the other, or 2S. Where S² is well over S(S + 1), the determinant mixes several spin states, and its spin needn't be the true ground state's. Other methods' spins are given where their lowest configuration's differs. A dipole is positive if the second atom's end is. The next configuration's energy is over the lowest's, and is given only where one that was run lies within 1 eV. It has to differ in its numbers of σ, π, δ or φ electrons, or of doubly filled orbitals.", "values": [{"distance_Å": 0.3, "screening": 0.122, "electrons": "35 σ, 40 π, 16 δ, 4 φ", "spin": 1, "S²": 0.76, "highest_filled_level_eV": -3.99, "dipole_D": 1.01, "starts_tried": 6}, {"distance_Å": 0.35, "screening": 0.0959, "electrons": "35 σ, 40 π, 16 δ, 4 φ", "spin": 1, "S²": 0.75, "highest_filled_level_eV": -3.34, "dipole_D": 2.17, "starts_tried": 8}, {"distance_Å": 0.4, "screening": 0.0761, "electrons": "35 σ, 40 π, 16 δ, 4 φ", "spin": 1, "S²": 0.75, "highest_filled_level_eV": -2.79, "dipole_D": 2.92, "starts_tried": 8}, {"distance_Å": 0.45, "screening": 0.0607, "electrons": "35 σ, 40 π, 16 δ, 4 φ", "spin": 1, "S²": 0.75, "highest_filled_level_eV": -2.42, "dipole_D": 3.37, "starts_tried": 8}, {"distance_Å": 0.5, "screening": 0.0488, "electrons": "35 σ, 40 π, 16 δ, 4 φ", "spin": 1, "S²": 0.75, "highest_filled_level_eV": -2.2, "dipole_D": 3.45, "starts_tried": 8}, {"distance_Å": 0.6, "screening": 0.0327, "electrons": "35 σ, 40 π, 16 δ, 4 φ", "spin": 1, "S²": 0.75, "highest_filled_level_eV": -2.06, "dipole_D": 2.45, "next_configuration_eV": 0.98, "starts_tried": 8}, {"distance_Å": 0.7, "screening": 0.0227, "electrons": "35 σ, 40 π, 16 δ, 4 φ", "spin": 1, "S²": 0.75, "highest_filled_level_eV": -3.05, "dipole_D": -1.47, "starts_tried": 7}, {"distance_Å": 0.8, "screening": 0.0157, "electrons": "35 σ, 40 π, 16 δ, 4 φ", "spin": 1, "S²": 0.75, "highest_filled_level_eV": -6.41, "dipole_D": 0.91, "starts_tried": 6}, {"distance_Å": 0.9, "screening": 0.0107, "electrons": "35 σ, 40 π, 16 δ, 4 φ", "spin": 1, "S²": 0.76, "highest_filled_level_eV": -6.35, "dipole_D": 1.38, "next_configuration_eV": 0.78, "starts_tried": 6}, {"distance_Å": 1.0, "screening": 0.00731, "electrons": "36 σ, 39 π, 16 δ, 4 φ", "spin": 1, "S²": 0.76, "highest_filled_level_eV": -5.96, "dipole_D": 0.11, "next_configuration_eV": 0.75, "starts_tried": 6}, {"distance_Å": 1.1, "screening": 0.00497, "electrons": "36 σ, 39 π, 16 δ, 4 φ", "spin": 1, "S²": 0.76, "highest_filled_level_eV": -5.57, "dipole_D": 0.77, "starts_tried": 7}, {"distance_Å": 1.2, "screening": 0.00335, "electrons": "36 σ, 39 π, 16 δ, 4 φ", "spin": 1, "S²": 0.76, "highest_filled_level_eV": -5.35, "dipole_D": 1.17, "starts_tried": 9}, {"distance_Å": 1.3, "screening": 0.00222, "electrons": "36 σ, 39 π, 16 δ, 4 φ", "spin": 1, "S²": 0.76, "highest_filled_level_eV": -5.25, "dipole_D": 1.43, "starts_tried": 9}, {"distance_Å": 1.4, "screening": 0.00141, "electrons": "36 σ, 39 π, 16 δ, 4 φ", "spin": 1, "S²": 0.76, "highest_filled_level_eV": -5.22, "dipole_D": 1.63, "starts_tried": 10}, {"distance_Å": 1.5, "screening": 0.000824, "electrons": "36 σ, 39 π, 16 δ, 4 φ", "spin": 1, "S²": 0.76, "highest_filled_level_eV": -5.24, "dipole_D": 1.8, "starts_tried": 10}, {"distance_Å": 1.6, "screening": 0.000407, "electrons": "36 σ, 39 π, 16 δ, 4 φ", "spin": 1, "S²": 0.76, "highest_filled_level_eV": -5.3, "dipole_D": 1.95, "starts_tried": 10}, {"distance_Å": 1.8, "screening": -8.28e-05, "electrons": "36 σ, 39 π, 16 δ, 4 φ", "spin": 1, "S²": 0.76, "highest_filled_level_eV": -5.46, "dipole_D": 2.2, "starts_tried": 10}, {"distance_Å": 2.0, "screening": -0.000293, "electrons": "36 σ, 39 π, 16 δ, 4 φ", "spin": 1, "S²": 0.76, "highest_filled_level_eV": -5.62, "dipole_D": 2.36, "starts_tried": 14}]}, "convergence_with_the_basis": [{"distance_Å": 0.4, "r²SCAN_eV": {"double_zeta": 3491.9, "triple_zeta": 3463.3, "quadruple_zeta": 3459.2}, "triple_over_quadruple_in_%": 0.1}, {"distance_Å": 0.8, "r²SCAN_eV": {"double_zeta": 362.2, "triple_zeta": 356.9, "quadruple_zeta": 355.9}, "triple_over_quadruple_in_%": 0.3}, {"distance_Å": 1.3, "r²SCAN_eV": {"double_zeta": 32.32, "triple_zeta": 31.08, "quadruple_zeta": 30.93}, "triple_over_quadruple_in_%": 0.5}, {"distance_Å": 1.6, "r²SCAN_eV": {"double_zeta": 5.116, "triple_zeta": 4.636, "quadruple_zeta": 4.594}, "triple_over_quadruple_in_%": 0.9}], "against_VASP": {"about": "How close VASP's PAW files can come. These are other runs than those above: r²SCAN without spin and with Fermi smearing of 0.3 eV, for the pair and its atoms, so that both codes treat spin and occupations alike. The values are free energies. VASP had its PBE-made files, a cubic box of 11 Å and the stated cutoff. Its error is against PySCF with all electrons, and includes those of its frozen cores, its overlapping spheres, its cutoff and its box, and that of PySCF's basis. The box's reached 3.5% in tests with Cs, at 3 eV. VASP's error is given as a percentage only where the all-electron repulsion is over 3 eV. A null is a run that didn't converge or finish, as VASP's may not where its spheres overlap far.", "values": [{"distance_Å": 0.9, "all_electrons_eV": 216.7, "VASP_eV": {"S and Au at 400 eV": 148.0, "S_h and Au_sv_GW at 900 eV": 171.1}, "error_in_%": {"S and Au at 400 eV": -31.7, "S_h and Au_sv_GW at 900 eV": -21.0}}, {"distance_Å": 1.0, "all_electrons_eV": 132.4, "VASP_eV": {"S and Au at 400 eV": 101.8, "S_h and Au_sv_GW at 900 eV": 114.1}, "error_in_%": {"S and Au at 400 eV": -23.2, "S_h and Au_sv_GW at 900 eV": -13.8}}, {"distance_Å": 1.1, "all_electrons_eV": 81.6, "VASP_eV": {"S and Au at 400 eV": 69.78, "S_h and Au_sv_GW at 900 eV": 75.14}, "error_in_%": {"S and Au at 400 eV": -14.5, "S_h and Au_sv_GW at 900 eV": -7.9}}, {"distance_Å": 1.2, "all_electrons_eV": 50.3, "VASP_eV": {"S and Au at 400 eV": 46.81, "S_h and Au_sv_GW at 900 eV": 48.34}, "error_in_%": {"S and Au at 400 eV": -6.9, "S_h and Au_sv_GW at 900 eV": -3.9}}, {"distance_Å": 1.3, "all_electrons_eV": 30.51, "VASP_eV": {"S and Au at 400 eV": 29.99, "S_h and Au_sv_GW at 900 eV": 30.01}, "error_in_%": {"S and Au at 400 eV": -1.7, "S_h and Au_sv_GW at 900 eV": -1.6}}, {"distance_Å": 1.4, "all_electrons_eV": 17.73, "VASP_eV": {"S and Au at 400 eV": 17.88, "S_h and Au_sv_GW at 900 eV": 17.62}, "error_in_%": {"S and Au at 400 eV": 0.8, "S_h and Au_sv_GW at 900 eV": -0.6}}, {"distance_Å": 1.5, "all_electrons_eV": 9.419, "VASP_eV": {"S and Au at 400 eV": 9.549, "S_h and Au_sv_GW at 900 eV": 9.392}, "error_in_%": {"S and Au at 400 eV": 1.4, "S_h and Au_sv_GW at 900 eV": -0.3}}, {"distance_Å": 1.6, "all_electrons_eV": 4.058, "VASP_eV": {"S and Au at 400 eV": 4.098, "S_h and Au_sv_GW at 900 eV": 4.05}, "error_in_%": {"S and Au at 400 eV": 1.0, "S_h and Au_sv_GW at 900 eV": -0.2}}, {"distance_Å": 1.8, "all_electrons_eV": -1.401, "VASP_eV": {"S and Au at 400 eV": -1.406, "S_h and Au_sv_GW at 900 eV": -1.385}}, {"distance_Å": 2.0, "all_electrons_eV": -3.201, "VASP_eV": {"S and Au at 400 eV": -3.196, "S_h and Au_sv_GW at 900 eV": -3.169}}, {"distance_Å": 2.2, "all_electrons_eV": -3.436, "VASP_eV": {"S and Au at 400 eV": -3.425, "S_h and Au_sv_GW at 900 eV": -3.402}}]}, "run_times": ["a free atom's levels in PySCF, in r²SCAN and then Hartree–Fock, to choose its frozen core, 2 runs (1 atoms): 3 to 28 s each on 16 vCPUs (AMD EPYC).", "all-electron runs of a free atom in PySCF: a search of its configurations in r²SCAN, and then LDA, PBE0, ωB97M-V, Hartree–Fock, MP2 and CCSD(T), 2 runs (1 atoms): 8 to 216 s each on 16 vCPUs (AMD EPYC, Intel Xeon).", "all-electron runs of the pair at each distance in PySCF: a search of its configurations in r²SCAN, and then LDA, PBE0, ωB97M-V, Hartree–Fock, MP2 and CCSD(T) (2 atoms): 2,764 s on 32 vCPUs (Intel Xeon).", "a search of the pair's configurations, in all-electron Hartree–Fock in PySCF (2 atoms): 605 s on 16 vCPUs (Intel Xeon).", "all-electron runs of a free atom in PySCF, from each high-spin filling of its s and d orbitals: r²SCAN, LDA, PBE0, ωB97M-V, Hartree–Fock, MP2 and CCSD(T) (1 atoms): 109 s on 16 vCPUs (AMD EPYC).", "all-electron r²SCAN single points without spin in PySCF, of the pair and its atoms (2 atoms): 144 s on 16 vCPUs (Intel Xeon)."]}